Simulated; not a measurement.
{"formula": "RuPSe", "space_group": "P2_1/c", "property": "point defect", "of": {"defect": "I on Se's site"}, "method": {"name": "r²SCAN supercell at one k-point, searched from several starting structures in PBEsol, corrected for its size, and set against HSE06's band edges", "program": "VASP 6.6.1, with our DFT code for the band edges and the permittivity, and pydefect 0.10.1 for the correction"}, "notes": ["Charges from +1 to −1 were calculated, in a supercell of 72 atoms whose images lie 11.2 Å apart. There, at one mean-value k-point, away from Γ, VASP relaxed eleven defect structures with PBEsol, and then, with r²SCAN, the best at each charge that the defect held. A relaxation stops, often at its first step in the second functional, once it is predicted to gain under 4 meV more in the first or 8 meV in the second, and that gain is counted. One that runs out of steps may have up to 50 meV left. The size correction (after Kumagai and Oba) uses a static permittivity of 26 to 27 by axis."], "caution": "Some of these results are doubtful; see the notes after them.", "values": {"host_band_gap_eV": 0.82, "stable_charges": [1, 0, -1], "transition_levels": [{"charges": "+1/0", "above_valence_band_eV": 0.6, "below_conduction_band_eV": 0.21}, {"charges": "0/-1", "above_valence_band_eV": 0.72, "below_conduction_band_eV": 0.09}], "formation_energy_with_fermi_level_at_valence_band_top_eV": {"+1": 2.15, "0": 2.76, "-1": 3.48}, "formation_energy_with_fermi_level_in_mid_gap_eV": 2.56, "growth_for_these_energies": {"favours_the_defect": "most", "chemical_potentials_from_elements_at_0_K_eV": {"I": -1.06, "Se": -0.56}, "in_equilibrium_with": ["the phases into which the crystal would decompose, in its place", "I₂ gas at 1000 K and 1 bar", "solid RuP₂ from the Materials Project", "solid RuSe₂ from the Materials Project", "solid RuP from the Materials Project"]}, "unpaired_electrons": {"+1": 0, "0": 1, "-1": 0}, "capture_of_a_carrier": {"charge_before": 0, "captures": "hole", "zero_phonon_line_eV": 0.6, "relaxation_energy_eV": 0.2, "mean_phonon_energy_meV": 30, "huang_rhys_factor": 6.5, "classical_barrier_to_nonradiative_capture_eV": 0.21, "emission_peak_if_radiative_eV": 0.41, "emission_width_at_300_K_eV": 0.25}}, "structure": {"cell": {"a": 5.937, "b": 5.948, "c": 6.016, "beta": 112.01}, "sites": [["Ru", "4e", 0.2355, 0.0098, 0.2102], ["P", "4e", 0.3553, 0.1282, 0.6203], ["Se", "4e", 0.1657, 0.6234, 0.308]], "relaxed_in": "r²SCAN", "starting_structure": "a calculated one from the Materials Project"}, "ground_state": {"method": "r²SCAN", "program": "our DFT code", "energy_above_hull_meV_per_atom": 157, "magnetic_order": "none"}, "notes_on_the_results": {"notes": ["Aligned by the mean electrostatic potential, HSE06's valence-band top lies 0.39 eV below r²SCAN's, and its conduction-band bottom 0.09 eV above r²SCAN's, whose gap is 0.34 eV with the supercell's settings. Unless it is said below, a deep level stays put while those edges move, so its depth changes by that edge's shift.", "At a charge of +1, it has 3 Ru at 2.52 Å and 1 P at 2.57 Å, where Se had 1 P at 2.40 Å and 3 Ru at 2.44 Å. At a charge of 0, with one unpaired electron and 58% of the atoms' spin on two Ru, it has 3 Ru at 2.53 to 2.57 Å and 1 P at 2.56 Å, where Se had 1 P at 2.40 Å and 3 Ru at 2.44 Å. At a charge of −1, it has 3 Ru at 2.56 to 2.59 Å and 1 P at 2.57 Å, where Se had 1 P at 2.40 Å and 3 Ru at 2.44 Å.", "These energies put the crystal 69 meV per atom above its competing phases of other formulas, so it is taken as level with them, which narrows the chemical potentials' range or fixes them.", "At a charge of 0 the defect can capture a hole from the valence-band top, which frees 0.60 eV. The atoms then move, by 1.8 amu^½ Å in mass-weighted distance, and give 0.20 eV to phonons, so the emission peaks at 0.41 eV. Of that relaxation, 0.02 eV is the correction for the cell's size, mostly for the ions' polarisation beyond it. The motion and its forces are only those within the cell. By the forces that set off that motion, the phonons' mean energy is 30 meV, and so the Huang–Rhys factor is 6.5. That makes the band 0.18 eV wide at half its height in the cold, and 0.25 eV at 300 K. The two states' parabolas cross 0.21 eV up, which is the classical barrier to capture without light. Any error in HSE06's gap passes into these energies. Stiff modes rule the phonons' mean energy, so the Huang–Rhys factor is a lower bound. In our tests in GaN, this method's emission peaks were 0.15 to 0.9 eV too low.", "I₂ is taken as no richer than at 1000 K and 1 bar, and all else is at 0 K. No growth is in equilibrium with so unstable a crystal. Its own atoms' chemical potentials are on average 0.07 eV higher than those that are used, and one element's may be many times that, which would shift the formation energies, but not the levels.", "The level (0/−1) lies so near the conduction-band bottom that the charge −1 may not be stable. The charge 0 is stable by only 0.06 eV, which is within this method's error, so it may not be stable at all. Only the nearest neighbours are listed, so longer bonds may be left out.", "The remaining notes are on the crystal's structure and ground state.", "The crystal lies 157 meV per atom above another structure of this formula, one from our own calculations in space group P2_1/c too but with its atoms arranged differently.", "In r²SCAN, a gap as narrow as this crystal's is often half the real one, or less."], "on_the_method": {"known_error": "Twenty donors' levels were 0.15 eV from measured ones on average, but the seven deeper than 0.1 eV were 0.4 off and the worst 1.4; formation energies were 0.5 eV off for Schottky and Frenkel pairs, nearly all in halides, and a like calculation of neutral oxygen vacancies was 0.8 eV off."}}, "run_times": {"this_property": ["Our DFT code, r²SCAN single point (12 atoms, 48 k-points): 6 s on 4 vCPUs (Intel Xeon 6975P-C).", "Our DFT code, HSE06 single point with band energies (12 atoms, 80 k-points, bands at 3 k-points): 2.1 min on 16 vCPUs (AMD EPYC).", "Our DFT code, HSE06 single point (12 atoms, 80 k-points): 64 s on 16 vCPUs (AMD EPYC).", "Our DFT code, r²SCAN single point with band energies (12 atoms, 96 k-points, bands at 4 k-points): 13 s on 4 vCPUs (AMD EPYC).", "Our DFT code, r²SCAN DFPT Γ-point phonons, permittivity and Born charges with their ground state (12 atoms, 120 k-points, further k-points of its own for the field's response): 1.9 min on 16 vCPUs (AMD EPYC).", "pydefect, finite-size charge corrections, 12 runs: 2 to 3 s each on 4 vCPUs (AMD EPYC), summing to 29 s.", "Its runs, timed or not, include those on the perfect crystal, and any on an element, but not those behind its hull of competing phases."]}}